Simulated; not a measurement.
{"formula": "FeCuSb", "space_group": "P4/nmm", "property": "magnetocrystalline anisotropy and orbital moments", "method": {"name": "r²SCAN with spin–orbit coupling, in the projected form, by second variation, summed by tetrahedra", "program": "dft", "known_error": "On 20 ferromagnetic metals in our tests, given their measured structures and orders, it had the measured easy direction for 16 and the anisotropy constant within a factor of two for 10, but another order can reverse its sign. r²SCAN has no unique form for spins that can tilt. On 60 random magnets with small cells, in the DFT code but with smearing, older PAW data and coarser k-meshes, the spin–orbit part in its multicollinear form, which we trust less, differed from the projected form's by a median of 21%, and had the other sign for 6. In the projected form, second variation came within 10% of self-consistent runs for 56 of the 58 of those that had both."}, "notes": ["These values belong to the calculated collinear order, which may well not be the real one, and another order would have others.", "The anisotropy is for 0 K, and includes the dipolar energy. We haven't tested the orbital moments against measurements.", "The remaining notes are on the crystal's structure and ground state.", "r²SCAN puts the magnetic metals Cr, Fe and Co too low in energy beside many of their compounds, so one that has been made can seem unstable, most of all where that element is among its competing phases.", "In square sheets of Fe in tetrahedra, r²SCAN gives moments that are too large, and often a gap. Real crystals with such sheets are mostly metals, with smaller moments or, as in FeSe and LiFeAs, no magnetic order.", "r²SCAN can give a metal moments that are too large, or that the real one lacks, and can choose the wrong order."], "values": {"anisotropy_constant_MJ_per_m3": -0.97, "anisotropy_energy_meV_per_magnetic_atom": -0.29, "easy_plane_at_right_angles_to": "c", "direction_is_clear_of_the_k_point_error": true, "field_that_turns_it_out_of_the_plane_T": 3.9, "spin_magnetisation_T": 0.63, "orbital_moments_μB": {"spins along c": {"Fe": 0.064, "Sb": 0.005}, "spins along a": {"Fe": 0.078, "Sb": 0.005}}}, "measured": ["Measured: saturation moment per atom 0.5667 μB (polycrystal, 2 K, SQUID magnetometry)."], "structure": {"origin_choice": 2, "cell": {"a": 3.872, "c": 6.382}, "sites": [["Fe", "2a", 0.75, 0.25, 0], ["Cu", "2c", 0.25, 0.25, 0.2774], ["Sb", "2c", 0.25, 0.25, 0.6965]], "relaxed_in": "r²SCAN", "starting_structure": "a calculated one from the Materials Cloud three-dimensional crystals database, as copied in the data set Massive Atomic Diversity"}, "ground_state": {"method": "r²SCAN", "program": "dft", "energy_above_hull_meV_per_atom": 45, "magnetic_order": "ferromagnetic"}, "notes_on_the_results": {"notes": ["Spin–orbit coupling is added to the collinear state by second variation. In r²SCAN the spin moments within atomic spheres are Fe 2.80, Sb −0.06 μB.", "The spins lie in the plane at right angles to c. Along c they cost 0.291 meV per magnetic atom more, so K = −0.97 MJ/m³, to within about 0.05 from the k-points and how they are summed.", "In meV per magnetic atom, the energy along a less that along c is made of −0.206 from spin–orbit coupling in second variation with smearing, −0.006 from removing the smearing and −0.079 from the dipolar fields between the atoms (without a sample's shape). Half the change in each element's spin–orbit energy is Fe −0.285, Cu +0.042, Sb +0.076. That splits what two elements cause together equally between them, and would add up to the first part if second order were exact.", "Orbital moments are means over a site's atoms, projected on orthogonalised (Löwdin) atomic orbitals, in second variation, and positive where parallel to the atom's spin.", "As a magnet it has no easy axis, and so no magnetic hardness.", "The dipolar part is summed over the spin density of the run without spin–orbit coupling. It leaves out each atom's field on itself, taking an atom to be all the points that lie nearest to it. With touching spheres as the atoms, it would be −0.078 meV per magnetic atom, in place of −0.079.", "In its projected form, r²SCAN sees the spin density only along the direction that is being tested, so a tilt of the spins away from that direction has no exchange field.", "The finest k-mesh has 11,664 points. The directions' energies are summed on it by tetrahedra, which have no smearing but converge more slowly with the k-mesh. The density, the spin and orbital moments and the elements' shares have a Gaussian smearing of 0.1 eV. The PAW data and the cutoff, of 561 eV, are the defaults of the DFT code."]}, "run_times": {"this_property": ["r²SCAN single point (6 atoms, 432 k-points, spin-polarised): 46 s on 4 vCPUs (Intel Xeon).", "NumPy and SciPy, dipolar sum over the spin density: 8 s on 4 vCPUs (Intel Xeon).", "r²SCAN single point with force-theorem magnetic anisotropy, continued from the converged state, 2 runs (6 atoms, 432 k-points, spin-polarised): 5.5 min (3,456-point k-mesh for the non-self-consistent bands) and 12 min (11,664-point k-mesh for the non-self-consistent bands) on 4 vCPUs (Intel Xeon).", "Together these used 75 vCPU-minutes."]}}